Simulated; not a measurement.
{"case": "Te in place of Ge at the interface of NiGe(101) on Ge(111)", "method": "The results below are calculated by density functional theory, and not measured. Each follows the name of its functional. The learned potential PET-MAD relaxed 247 starting structures. From its lowest, undistorted sites and displacements of the best, r²SCAN in our DFT code (PAW, 500 eV, Gaussian smearing of 0.1 eV) relaxed 33 to 0.02 eV/Å on a shifted 3×3 k-mesh, and gave the listed sites' values on 6×5. The slab has a dipole correction. Its two ends are held, at the distance that PET-MAD's relaxation or else the clean cell gave, unless r²SCAN's stress across it was over 0.3 GPa and so reset that. HSE06, also in our DFT code, ran on the whole cell at r²SCAN's structures. Its value is its difference from r²SCAN on 2×2, added to r²SCAN's. Taking that on 2×2 with another shift instead moves the energies and shifts that are given by up to 0.10 eV. For 5 of HSE06's sites our DFT code warned that a state with a gap or unpaired electrons might lie lower, which wasn't pursued. Band edges are the bulk crystal's in the same functional, placed in the cell by the potential at its atoms. For the lower density, only each region's lowest site, and any undistorted rival of a distorted one, were relaxed again by r²SCAN in a wider cell, with spin where they had it and values on 3×3. The meshes leave a change of under about 0.03 eV between the densities unresolved. A site has spin only where a moment is given. Nothing has spin–orbit coupling.", "check_against_measurements": "This method failed its check against measurements: r²SCAN missed 14 segregation and partition energies at silicides and germanides by 0.46 eV (root mean square), against 0.28 eV for guessing zero, though nearly all of those rest on one study each and about half weren't at equilibrium. Its shifts at the lowest site missed 22 measured changes in the effective barrier, mostly at unknown densities of dopant, by 0.26 eV, against 0.29 eV for guessing no change, and had the right sign for only 11 of the 15 that were 0.1 eV or more. No measurement tested the segregation energy from the semiconductor's interior, which site is lowest, the barriers themselves, or any value in HSE06 or at the lower density.", "numerical_checks": "In 24 cases at contacts, r²SCAN single points in VASP came within 0.08 eV of our DFT code's for one segregation energy each and any shift, and a finer k-mesh moved those by up to 0.04 eV. A longer search found no lower site for that energy but for a form of Se in Si that only a dense sheet can take. A slab thinner by a fifth moved four dopants' energies at one contact by up to 0.07 eV from the semiconductor's interior and 0.13 eV from the metal's.", "limits": "This is one ordered interface at 0 K, with one dopant atom in each cell. It has no steps, dislocations, vacancies, clusters or second phases, which can dominate a real sample, and nothing tests whether so much of the dopant would dissolve.", "interface": "Calculated figures here are r²SCAN's, unless another method is named. NiGe (MnP type, space group Pnma, with a = 5.31, b = 3.45 and c = 5.80 Å before straining) is laid with its (101) face on Ge(111), and its [1 0 −1] direction along the semiconductor's [1 0 −1]. The semiconductor has r²SCAN's own lattice, and the contact is strained to fit it, by +2.0% along that direction and +0.7% across it. That leaves it under a mean tension of 2.8 GPa, which a relaxed film lacks. That stress lowers a dopant's energy inside the contact by about 0.09 eV for each 5 Å³ that it adds, and does the opposite for one that shrinks the crystal. This orientation was picked because it fits a small cell, and needn't be the one in which a real film grows. The Ge ends in a plane of 4 Ge. The next plane has 4 Ge, and the one over it 4 Ni and 2 Ge. At the interface, 3 Ge lie off the contact's own sites, and are counted with it. The bonds from the semiconductor to the contact, up to 1.2 times the sum of the covalent radii, are 4 Ge–Ge of 2.43 to 2.53 Å. The slab has 30 Å of the semiconductor under 16 Å of the contact. The contact's far face is held on the strained crystal's sites, and is bare. Hydrogen closes every bond of the semiconductor's far face. The learned potential PET-MAD searched over where each crystal ends and how the two lie, with single atoms of Ni and Ge added or removed, and r²SCAN relaxed 10 of its lowest structures. The lowest of those was taken. Short anneals with that potential then found no lower arrangement of the same atoms, and in r²SCAN another is only 0.17 eV higher. The search may have missed a lower structure, and kept only abrupt ones, so any mixing or further reaction of the two crystals is left out. The structure wasn't compared with a measured one.", "definitions": "The segregation energy is that of the cell with Te on the lowest site found at the interface, less that with it on the lowest found in one side's interior, both in place of Ge. It is negative where the dopant prefers the interface, which reaches from about 4.8 Å under the boundary to 3.7 Å over it. The boundary is the height at which Ge, below, meets NiGe. The energies in sites count from that lowest site at the interface. Every cell is neutral and has one dopant, so in an interior too the dopants form a sheet. Its carriers can pass to the other side, 1 to 2 nm away, so that reference isn't a bulk crystal's at a set Fermi level. The shift is the doped cell's barrier for electrons less the clean cell's, from the electrostatic potential at the deep atoms of each side, so that it includes any band bending in the first 1 to 2 nm. The barrier for holes changes by as much the other way. A barrier lies between the Fermi level and a band edge of bulk Ge, and is negative where the Fermi level is in that band. Te was also tried in place of Ni or as an interstitial, with DFT only where the potential put that near the lowest. Sites that replace different atoms are compared at the chemical potentials that the crystals Ge and NiGe set.", "warnings": ["HSE06 had a coarse k-mesh here, on which other contacts' shifts were up to about 0.1 eV off.", "Some of these results are doubtful; see the notes after them."], "dopant_density_in_1e14_per_cm2": 1.79, "segregation_energy_eV": {"from the interior of Ge": {"r2SCAN": -2.55, "HSE06": -2.69}, "from the interior of NiGe": {"r2SCAN": -1.25, "HSE06": -1.23}}, "electron_barrier_shift_eV": {"r2SCAN": -0.07, "HSE06": -0.07}, "lowest_site_at_the_interface": {"relaxed_in": "r2SCAN", "place": "the first atomic layer of NiGe", "sort": "in place of Ge", "height_over_the_boundary_A": 0.7, "neighbours": "1 Ni at 2.44 Å and 2 Ge at 2.59 to 2.73 Å", "replaces_atom": 87, "moved_off_that_site_A": 0.5}, "partition_energy_eV": {"inside NiGe less inside Ge": {"r2SCAN": -1.3, "HSE06": -1.46}}, "barriers_eV": {"r2SCAN": {"clean": {"for electrons": 0.25, "for holes": 0.11}, "doped": {"for electrons": 0.18, "for holes": 0.18}}, "HSE06": {"clean": {"for electrons": 0.46, "for holes": 0.29}, "doped": {"for electrons": 0.39, "for holes": 0.36}}}, "at_a_lower_density_in_r2SCAN": {"dopant_density_in_1e14_per_cm2": 0.9, "segregation_energy_eV": {"from the interior of Ge": -2.55, "from the interior of NiGe": -1.31}, "electron_barrier_shift_eV": -0.04, "neighbours_at_the_interface": "1 Ni at 2.43 Å and 2 Ge at 2.58 to 2.73 Å"}, "sites": [{"relaxed_in": "r2SCAN", "place": "the interior of Ge", "sort": "in place of Ge", "height_over_the_boundary_A": -15.1, "neighbours": "4 Ge at 2.71 to 2.81 Å", "replaces_atom": 33, "counts_as_the_interface": false, "energy_eV": {"r2SCAN": 2.55, "HSE06": 2.69}, "raises_the_upper_ends_levels_against_the_lowers_by_eV": {"r2SCAN": 0.56}}, {"relaxed_in": "r2SCAN", "place": "the sixth atomic layer of Ge", "sort": "in place of Ge", "height_over_the_boundary_A": -8.6, "neighbours": "4 Ge at 2.71 to 2.82 Å", "replaces_atom": 61, "counts_as_the_interface": false, "energy_eV": {"r2SCAN": 2.37}, "raises_the_upper_ends_levels_against_the_lowers_by_eV": {"r2SCAN": 0.5}}, {"relaxed_in": "r2SCAN", "place": "the third atomic layer of Ge", "sort": "in place of Ge", "height_over_the_boundary_A": -4.3, "neighbours": "3 Ge at 2.68 to 2.70 Å", "replaces_atom": 64, "largest_move_of_another_atom_A": 1.1, "counts_as_the_interface": true, "energy_eV": {"r2SCAN": 1.64, "HSE06": 1.73}, "electron_barrier_shift_eV": {"r2SCAN": -0.46, "HSE06": -0.59}}, {"relaxed_in": "r2SCAN", "place": "the first atomic layer of Ge", "sort": "in place of Ge", "height_over_the_boundary_A": -1.1, "neighbours": "4 Ge at 2.68 to 3.01 Å", "replaces_atom": 78, "largest_move_of_another_atom_A": 0.6, "counts_as_the_interface": true, "energy_eV": {"r2SCAN": 1.2}, "electron_barrier_shift_eV": {"r2SCAN": -0.27}}, {"relaxed_in": "r2SCAN", "place": "the first atomic layer of NiGe", "sort": "in place of Ge", "height_over_the_boundary_A": 0.7, "neighbours": "1 Ni at 2.44 Å and 2 Ge at 2.59 to 2.73 Å", "replaces_atom": 87, "moved_off_that_site_A": 0.5, "counts_as_the_interface": true, "energy_eV": {"r2SCAN": 0.0, "HSE06": 0.0}, "electron_barrier_shift_eV": {"r2SCAN": -0.07, "HSE06": -0.07}}, {"relaxed_in": "r2SCAN", "place": "the first atomic layer of NiGe", "sort": "in place of Ge", "height_over_the_boundary_A": 0.7, "neighbours": "1 Ni at 2.43 Å and 2 Ge at 2.57 to 2.74 Å", "replaces_atom": 87, "moved_off_that_site_A": 0.5, "counts_as_the_interface": true, "energy_eV": {"r2SCAN": 0.05, "HSE06": 0.04}, "electron_barrier_shift_eV": {"r2SCAN": -0.08, "HSE06": -0.08}}, {"relaxed_in": "r2SCAN", "place": "the first atomic layer of NiGe", "sort": "in place of Ge", "height_over_the_boundary_A": 1.0, "neighbours": "2 Ni at 2.49 to 2.56 Å and 2 Ge at 2.65 to 2.75 Å", "replaces_atom": 82, "largest_move_of_another_atom_A": 0.8, "counts_as_the_interface": true, "energy_eV": {"r2SCAN": 0.25}, "electron_barrier_shift_eV": {"r2SCAN": -0.09}}, {"relaxed_in": "r2SCAN", "place": "the first atomic layer of NiGe", "sort": "in place of Ge", "height_over_the_boundary_A": 1.0, "neighbours": "2 Ni at 2.63 to 2.82 Å and 3 Ge at 2.67 to 2.90 Å", "replaces_atom": 79, "moved_off_that_site_A": 0.9, "counts_as_the_interface": true, "energy_eV": {"r2SCAN": 0.24}, "electron_barrier_shift_eV": {"r2SCAN": -0.05}}, {"relaxed_in": "r2SCAN", "place": "the interior of NiGe", "sort": "in place of Ge", "height_over_the_boundary_A": 7.2, "neighbours": "6 Ni at 2.49 to 2.60 Å", "replaces_atom": 98, "counts_as_the_interface": false, "energy_eV": {"r2SCAN": 1.25, "HSE06": 1.23}}, {"relaxed_in": "r2SCAN", "place": "the interior of NiGe", "sort": "in place of Ge", "height_over_the_boundary_A": 8.8, "neighbours": "6 Ni at 2.45 to 2.58 Å", "replaces_atom": 135, "counts_as_the_interface": false, "energy_eV": {"r2SCAN": 1.39}}], "change_in_an_electrons_potential_energy": {"about": "In r²SCAN, with the dopant on that lowest site: the median over the other atoms in slices of 4 Å, against the deep atoms of Ge.", "height_over_the_boundary_A": [-30, -26, -21, -18, -15, -10, -6, -2, 2, 6, 10, 14, 17], "eV": [0.0, 0.0, 0.0, 0.0, 0.0, 0.0, 0.0, -0.01, 0.06, 0.06, 0.07, 0.07, 0.07]}, "structures": {"about": "Cartesian positions in Å, both relaxed in r²SCAN. The doped one has the lowest site at the interface, and began from PET-MAD's relaxed structure. Atoms count from 1.", "cell": [[0.0, 6.9508, 0.0], [-8.0261, 0.0, 0.0], [0.0, 0.0, 62.732]], "boundary_z": 39.51, "held_atoms": [1, 2, 7, 8, 13, 14, 19, 20, 25, 26, 27, 28, 125, 126, 127, 128, 129, 130, 131, 132, 145, 146, 147, 148, 149, 150, 151, 152], "clean": ["Ge -0.006 2.322 8.041", "Ge -6.026 3.480 8.822", "Ge -6.026 3.482 11.270", "Ge -4.020 4.640 12.090", "Ge -4.020 4.641 14.545", "Ge -2.014 5.799 15.365", "Ge -2.013 5.797 8.042", "Ge -0.006 0.005 8.822", "Ge -0.007 0.007 11.270", "Ge -6.026 1.164 12.090", "Ge -6.027 1.165 14.545", "Ge -4.020 2.323 15.365", "Ge -4.019 2.322 8.041", "Ge -2.013 3.480 8.822", "Ge -2.013 3.482 11.270", "Ge -0.007 4.640 12.090", "Ge -0.007 4.641 14.545", "Ge -6.027 5.799 15.365", "Ge -6.026 5.797 8.043", "Ge -4.019 0.005 8.822", "Ge -4.020 0.007 11.270", "Ge -2.013 1.164 12.090", "Ge -2.014 1.165 14.545", "Ge -0.007 2.323 15.365", "H -0.006 2.323 6.500", "H -2.013 5.798 6.501", "H -4.019 2.323 6.500", "H -6.025 5.798 6.502", "Ge -2.014 5.800 17.823", "Ge -0.008 0.007 18.643", "Ge -0.009 0.008 21.101", "Ge -6.028 1.166 21.921", "Ge -6.029 1.167 24.379", "Ge -4.024 2.325 25.202", "Ge -4.026 2.326 27.661", "Ge -2.019 3.484 28.479", "Ge -2.022 3.485 30.938", "Ge -0.024 4.648 31.765", "Ge -0.035 4.649 34.227", "Ge -6.049 5.809 35.017", "Ge -4.021 2.324 17.822", "Ge -2.015 3.482 18.642", "Ge -2.015 3.483 21.100", "Ge -0.008 4.640 21.918", "Ge -0.008 4.641 24.375", "Ge -6.029 5.799 25.196", "Ge -6.030 5.801 27.653", "Ge -4.020 6.952 28.466", "Ge -4.017 6.949 30.920", "Ge -2.023 1.163 31.747", "Ge -2.025 1.165 34.204", "Ge -8.017 2.300 34.956", "Ge -6.027 5.800 17.823", "Ge -4.021 0.007 18.643", "Ge -4.021 0.008 21.102", "Ge -2.015 1.166 21.922", "Ge -2.016 1.168 24.381", "Ge -0.009 2.325 25.202", "Ge -0.009 2.327 27.662", "Ge -6.031 3.489 28.486", "Ge -6.033 3.493 30.948", "Ge -4.021 4.641 31.777", "Ge -4.027 4.644 34.248", "Ge -2.035 5.823 35.089", "Ge -0.008 2.324 17.822", "Ge -6.027 3.482 18.642", "Ge -6.027 3.483 21.099", "Ge -4.021 4.640 21.920", "Ge -4.022 4.642 24.378", "Ge -2.013 5.799 25.195", "Ge -2.012 5.799 27.651", "Ge -0.009 0.008 28.477", "Ge -0.008 0.012 30.936", "Ge -6.013 1.166 31.733", "Ge -6.000 1.164 34.180", "Ge -4.014 2.322 35.071", "Ge -6.078 5.811 37.467", "Ge -4.112 6.954 38.382", "Ge -7.964 0.063 40.927", "Ge -7.977 2.307 37.386", "Ge -6.030 3.505 38.293", "Ge -6.641 3.555 40.667", "Ge -2.027 5.845 37.581", "Ge -8.029 0.047 38.395", "Ge -4.671 0.061 40.806", "Ge -4.017 2.326 37.555", "Ge -1.082 3.547 40.487", "Ni -2.275 0.048 42.205", "Ni -6.304 1.597 42.041", "Ni -5.006 1.842 44.483", "Ni -0.967 0.069 44.593", "Ge -3.334 0.061 44.388", "Ge -0.701 1.762 42.848", "Ge -3.906 1.905 42.314", "Ge -6.565 0.069 43.839", "Ni -6.703 0.063 46.106", "Ni -2.711 1.747 46.065", "Ge -5.125 1.802 46.818", "Ge -0.359 1.810 46.152", "Ni -2.264 3.545 42.375", "Ni -6.302 5.488 42.055", "Ni -5.013 5.233 44.486", "Ni -0.892 3.533 44.528", "Ge -3.278 3.539 44.563", "Ge -0.687 5.313 42.870", "Ge -3.919 5.167 42.320", "Ge -6.562 3.535 43.627", "Ni -6.707 3.538 46.000", "Ni -2.712 5.328 46.067", "Ge -5.127 5.274 46.819", "Ge -0.361 5.267 46.146", "Ge -1.939 3.469 38.216", "Ni -1.386 1.806 48.410", "Ni -5.403 0.063 48.461", "Ge -7.751 0.062 48.330", "Ge -2.991 0.062 47.696", "Ni -3.100 0.062 49.995", "Ni -7.123 1.804 49.917", "Ni -5.828 1.801 52.296", "Ni -1.772 0.061 52.331", "Ge -4.134 0.062 52.246", "Ge -1.509 1.803 50.728", "Ge -4.775 1.804 50.064", "Ge -7.402 0.062 51.544", "Ni -7.453 0.061 53.860", "Ni -3.458 1.799 53.819", "Ni -2.141 1.799 56.191", "Ni -6.135 0.061 56.232", "Ge -0.462 0.061 56.109", "Ge -5.868 1.799 54.613", "Ge -1.105 1.799 53.941", "Ge -3.726 0.061 55.438", "Ni -1.385 5.270 48.410", "Ni -5.388 3.538 48.443", "Ge -7.731 3.538 48.306", "Ge -2.971 3.538 47.657", "Ni -3.096 3.537 49.983", "Ni -7.122 5.270 49.917", "Ni -5.828 5.273 52.295", "Ni -1.773 3.537 52.336", "Ge -4.132 3.537 52.239", "Ge -1.509 5.271 50.727", "Ge -4.775 5.271 50.064", "Ge -7.409 3.537 51.545", "Ni -7.453 3.537 53.860", "Ni -3.458 5.274 53.819", "Ni -2.141 5.274 56.191", "Ni -6.135 3.537 56.232", "Ge -0.462 3.537 56.109", "Ge -5.868 5.274 54.613", "Ge -1.105 5.274 53.941", "Ge -3.726 3.537 55.438"], "doped": ["Ge -0.006 2.322 7.850", "Ge -6.026 3.480 8.631", "Ge -6.037 3.479 11.081", "Ge -4.032 4.636 11.902", "Ge -4.042 4.635 14.360", "Ge -2.037 5.792 15.182", "Ge -2.013 5.797 7.851", "Ge -0.006 0.005 8.631", "Ge -0.018 0.004 11.081", "Ge -6.039 1.161 11.902", "Ge -6.049 1.159 14.360", "Ge -4.044 2.316 15.181", "Ge -4.019 2.322 7.850", "Ge -2.012 3.480 8.631", "Ge -2.024 3.479 11.081", "Ge -0.019 4.636 11.903", "Ge -0.029 4.635 14.360", "Ge -6.050 5.792 15.182", "Ge -6.026 5.797 7.851", "Ge -4.019 0.005 8.631", "Ge -4.031 0.004 11.081", "Ge -2.026 1.161 11.902", "Ge -2.036 1.159 14.360", "Ge -0.031 2.316 15.181", "H -0.006 2.323 6.309", "H -2.013 5.798 6.310", "H -4.019 2.323 6.309", "H -6.025 5.798 6.310", "Ge -2.047 5.790 17.641", "Ge -0.042 -0.003 18.464", "Ge -0.053 -0.005 20.924", "Ge -6.074 1.153 21.746", "Ge -6.084 1.151 24.206", "Ge -4.080 2.308 25.031", "Ge -4.091 2.306 27.493", "Ge -2.086 3.468 28.310", "Ge -2.099 3.470 30.771", "Ge -0.099 4.626 31.609", "Ge -0.120 4.629 34.076", "Ge -6.141 5.783 34.896", "Ge -4.054 2.314 17.640", "Ge -2.049 3.472 18.462", "Ge -2.059 3.470 20.921", "Ge -0.053 4.626 21.742", "Ge -0.062 4.624 24.201", "Ge -6.085 5.782 25.024", "Ge -6.095 5.781 27.483", "Ge -4.085 6.931 28.298", "Ge -4.089 6.924 30.753", "Ge -2.098 1.149 31.572", "Ge -2.103 1.159 34.027", "Ge -8.085 2.273 34.796", "Ge -6.060 5.790 17.641", "Ge -4.055 -0.003 18.464", "Ge -4.066 -0.005 20.924", "Ge -2.061 1.153 21.746", "Ge -2.071 1.152 24.207", "Ge -0.065 2.309 25.031", "Ge -0.076 2.308 27.493", "Ge -6.098 3.468 28.318", "Ge -6.110 3.469 30.782", "Ge -4.104 4.617 31.620", "Ge -4.123 4.620 34.096", "Ge -2.130 5.823 34.900", "Ge -0.041 2.315 17.641", "Ge -6.061 3.471 18.462", "Ge -6.071 3.470 20.921", "Ge -4.067 4.627 21.744", "Ge -4.077 4.625 24.204", "Ge -2.069 5.782 25.019", "Ge -2.077 5.780 27.476", "Ge -0.076 -0.013 28.307", "Ge -0.085 -0.013 30.767", "Ge -6.089 1.136 31.559", "Ge -6.084 1.125 34.006", "Ge -4.110 2.286 34.902", "Ge -6.195 5.768 37.364", "Ge -4.216 6.882 38.295", "Ge -8.017 0.034 40.900", "Ge -8.048 2.214 37.234", "Ge -6.140 3.456 38.189", "Ge -6.538 3.489 40.649", "Ge -2.142 5.817 37.384", "Ge -8.155 -0.017 38.324", "Ge -4.761 0.026 40.761", "Ge -4.170 2.231 37.394", "Te -1.176 3.904 40.217", "Ni -2.236 0.098 42.228", "Ni -6.287 1.591 42.028", "Ni -4.998 1.833 44.480", "Ni -0.942 0.092 44.626", "Ge -3.311 0.070 44.394", "Ge -0.649 1.763 42.863", "Ge -3.896 1.870 42.301", "Ge -6.556 0.059 43.825", "Ni -6.670 0.062 46.102", "Ni -2.686 1.763 46.051", "Ge -5.100 1.806 46.813", "Ge -0.327 1.822 46.163", "Ni -2.249 3.520 42.370", "Ni -6.311 5.455 42.029", "Ni -4.993 5.244 44.486", "Ni -0.886 3.526 44.529", "Ge -3.277 3.537 44.528", "Ge -0.683 5.344 42.948", "Ge -3.878 5.210 42.331", "Ge -6.544 3.537 43.634", "Ni -6.677 3.544 46.002", "Ni -2.687 5.321 46.054", "Ge -5.100 5.275 46.818", "Ge -0.334 5.265 46.147", "Ge -2.067 3.396 37.843", "Ni -1.365 1.807 48.406", "Ni -5.379 0.067 48.454", "Ge -7.727 0.065 48.327", "Ge -2.963 0.068 47.683", "Ni -3.085 0.062 49.985", "Ni -7.105 1.805 49.918", "Ni -5.816 1.802 52.293", "Ni -1.764 0.062 52.329", "Ge -4.124 0.062 52.243", "Ge -1.495 1.803 50.724", "Ge -4.758 1.804 50.062", "Ge -7.391 0.063 51.544", "Ni -7.453 0.061 53.860", "Ni -3.458 1.799 53.819", "Ni -2.141 1.799 56.191", "Ni -6.135 0.061 56.232", "Ge -0.462 0.061 56.109", "Ge -5.868 1.799 54.613", "Ge -1.105 1.799 53.941", "Ge -3.726 0.061 55.438", "Ni -1.366 5.273 48.402", "Ni -5.363 3.539 48.443", "Ge -7.707 3.540 48.307", "Ge -2.945 3.540 47.657", "Ni -3.080 3.540 49.979", "Ni -7.106 5.273 49.916", "Ni -5.816 5.274 52.294", "Ni -1.764 3.538 52.332", "Ge -4.121 3.538 52.239", "Ge -1.494 5.274 50.723", "Ge -4.760 5.275 50.061", "Ge -7.398 3.539 51.545", "Ni -7.453 3.537 53.860", "Ni -3.458 5.274 53.819", "Ni -2.141 5.274 56.191", "Ni -6.135 3.537 56.232", "Ge -0.462 3.537 56.109", "Ge -5.868 5.274 54.613", "Ge -1.105 5.274 53.941", "Ge -3.726 3.537 55.438"]}, "notes_on_the_results": {"warnings": ["On some of the other sites r²SCAN's Fermi level reaches a band edge, which limits their shifts.", "In r²SCAN a site about halfway to the interior of Ge differs from the like site there by −0.18 eV, so that reference depends on its depth or its neighbours."]}, "run_times": ["r²SCAN relaxation in our DFT code, 47 runs (152 to 153 atoms): 434 to 1,197 s each on 16 vCPUs (AMD EPYC).", "search of the dopant's sites with the learned potential PET-MAD (152 atoms): 697 s on 16 vCPUs (AMD EPYC).", "r²SCAN single point in our DFT code, 14 runs (2 to 152 atoms): 5 to 221 s each on 16 vCPUs (AMD EPYC).", "r²SCAN single point in our DFT code, 18 runs (152 to 304 atoms): 239 to 509 s each on 32 vCPUs (AMD EPYC).", "HSE06 single point in our DFT code, 12 runs (152 atoms): 239 to 471 s each on 32 vCPUs (AMD EPYC).", "r²SCAN relaxation in our DFT code, 4 runs (304 atoms): 774 to 1,118 s each on 32 vCPUs (AMD EPYC).", "r²SCAN band edges of a bulk crystal in our DFT code, 2 runs (2 atoms): 6 to 7 s each on 16 vCPUs (AMD EPYC).", "HSE06 band edges of a bulk crystal in our DFT code (2 atoms): 9 s on 16 vCPUs (AMD EPYC)."]}